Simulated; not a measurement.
{"formula": "Sc4PdInAl2", "space_group": "R-3m", "property": "Bader charges", "method": {"name": "r²SCAN, with Bader's analysis of the density", "program": "our DFT code", "known_error": "In our tests on over 100 crystals, our DFT code's and VASP's mean charges of an element differed by 0.01 e in the median, and by about 0.3 e at most, in perchlorates, where our DFT code's match a calculation with all the electrons."}, "notes": ["Sites are numbered by element in the order of the structure's list, and are given only where an element's atoms differ by 0.05 e or more.", "A Bader charge is not an oxidation state: in a salt it's usually smaller, and in an alloy it also counts how the atoms share the space.", "Our own script averages the atoms' charges, and gives any maximum of the density on a bond between two like atoms of a non-metal or metalloid to those atoms.", "Electrons between the atoms, as in an electride, count as an atom's unless the density has a maximum there."], "values": {"mean_charges_e": {"Sc": 1.42, "Pd": -1.92, "In": -1.35, "Al": -1.21}, "charges_of_unlike_sites_e": {"Sc1": 1.37, "Sc2": 1.47}, "mean_basin_volumes_Å3": {"Sc": 12.3, "Pd": 28.1, "In": 29.5, "Al": 26.1}}, "structure": {"cell": {"a": 4.826, "c": 23.619}, "sites": [["Sc", "6c", 0, 0, 0.1195], ["Sc", "6c", 0, 0, 0.3709], ["Pd", "3a", 0, 0, 0], ["In", "3b", 0, 0, 0.5], ["Al", "6c", 0, 0, 0.2489]], "relaxed_in": "r²SCAN", "starting_structure": "a calculated one from the Alexandria database"}, "ground_state": {"method": "r²SCAN", "program": "our DFT code", "energy_above_hull_meV_per_atom": 86, "magnetic_order": "none"}, "run_times": {"this_property": ["Our DFT code, r²SCAN single point with Bader charges (8 atoms, 500 k-points): 13 s on 4 vCPUs (AMD EPYC)."]}}